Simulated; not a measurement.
{"formula": "BaSrPdO3", "space_group": "C2/m", "property": "relaxed structure and formation energy", "method": {"name": "r²SCAN", "program": "dft", "known_error": "On oxides and halides in our tests, it missed measured formation enthalpies by 0.07 eV per atom and volumes by 1% on average. Its competing phases and elements may have used any of our builds. Put on one zero, their energies agreed within 0.13 meV per atom in nine of ten, but about one magnetic run in fifty ended in another state."}, "notes": ["A learned potential took the relaxation's first steps, and DFT finished it. No distortion of lower symmetry was looked for, except any that an order of spins or orbitals brings, so the crystal may be unstable against one.", "The hull is built from a list of measured and predicted phases of these elements, in the same method. Most of those were relaxed by a learned potential and then loosely by DFT, which in a few left the potential's cell as it was.", "In our tests the cohesive energies of 22 transition metals missed by 0.4 eV per atom on average, and a compound carries its elements' errors in proportion.", "A label such as O1 counts that element's sites, in the structure's order.", "Our list of phases has no other structure of this formula, so none was compared."], "caution": "Some of these results are doubtful; see the notes after them.", "structure": {"cell": {"a": 13.551, "b": 4.036, "c": 7.42, "beta": 105.82}, "sites": [["Ba", "4i", 0.1448, 0, 0.0749], ["Sr", "4i", 0.1473, 0, 0.5712], ["Pd", "4i", 0.4994, 0, 0.7402], ["O", "4i", 0.0005, 0, 0.7221], ["O", "4i", 0.3412, 0, 0.6598], ["O", "4i", 0.3433, 0, 0.1838]], "relaxed_in": "r²SCAN", "before_relaxation": {"source": "a calculated one from the Alexandria database", "space_group": "C2/m", "cell": {"a": 13.73, "b": 4.07, "c": 7.548, "beta": 105.93}, "sites": [["Ba", "4i", 0.1454, 0, 0.0754], ["Sr", "4i", 0.1469, 0, 0.5711], ["Pd", "4i", 0.4992, 0, 0.7454], ["O", "4i", 0.0007, 0, 0.7152], ["O", "4i", 0.3406, 0, 0.6606], ["O", "4i", 0.3431, 0, 0.1808]]}}, "values": {"formation_energy_eV_per_atom": -2.237, "energy_above_hull_meV_per_atom": 3, "cohesive_energy_eV_per_atom": 4.98, "band_gap_eV": 0.55, "gap_is_direct": false, "least_direct_gap_eV": 0.95, "density_g_per_cm3": 6.45, "volume_Å3_per_atom": 16.27, "magnetic_order": "none", "dimensions_of_bonding": 3, "is_polar": false, "nearest_neighbours_Å": {"Pd–O": 2.02, "Sr–O": 2.52, "Ba–O": 2.59}, "neighbours": {"Ba": "7 O at 2.59 to 2.82 Å", "Sr": "7 O at 2.52 to 2.70 Å", "Pd": "4 O (2 at 2.02, 1 at 2.05 and 1 at 2.06 Å) [PdO₄ square]", "O1": "2 Pd at 2.02 Å (172° apart), 2 Sr at 2.52 and 2.53 Å and 2 Ba at 2.79 and 2.81 Å", "O2": "1 Pd at 2.06 Å, 3 Sr (1 at 2.53 and 2 at 2.68 Å) and 2 Ba at 2.79 Å", "O3": "1 Pd at 2.05 Å, 3 Ba (1 at 2.59 and 2 at 2.82 Å) and 2 Sr at 2.70 Å"}, "shortest_distances_of_other_pairs_Å": {"Sr–Pd": 3.3, "Ba–Pd": 3.35, "Pd–Pd": 3.57, "Ba–Sr": 3.67, "Ba–Ba": 3.78, "Sr–Sr": 3.81}, "lowest_mixture_of_other_formulas": [{"formula": "Ba2PdO3", "space_group": "Immm", "share_of_atoms": 0.5, "formation_energy_eV_per_atom": -2.196, "structure_is_from": "the Materials Project"}, {"formula": "Sr2PdO3", "space_group": "Immm", "share_of_atoms": 0.5, "formation_energy_eV_per_atom": -2.283, "structure_is_from": "the Materials Project"}], "energy_above_that_mixture_meV_per_atom": 3}, "notes_on_the_results": {"notes": ["With a gap as narrow as this crystal's, r²SCAN can put the wrong valley lowest, as it does in Ge.", "Through its 7 O, Ba shares faces with 2 Sr, edges with 5 Ba, 2 Sr and 4 Pd, and corners with 6 Sr and 1 Pd. Through its 7 O, Sr shares faces with 2 Ba, edges with 2 Ba, 5 Sr and 4 Pd, and corners with 6 Ba and 1 Pd. Through its 4 O, Pd shares edges with 4 Ba and 4 Sr, and corners with 1 Ba, 1 Sr and 2 Pd (Pd–O–Pd 172°).", "The formation energy is relative to bcc Ba, fcc Sr (ferromagnetic in r²SCAN, unlike the real metal; the moments lower that metal by about 8 meV per Sr atom), fcc Pd (ferromagnetic in r²SCAN, unlike the real metal; the moments lower that metal by about 10 meV per Pd atom) and O₂ molecules.", "No moments survive from a start with parallel spins.", "The band gap is indirect, from the zone-boundary point k = (0.5, 0.5, 0) to the zone-boundary point k = (1, 0, 0). The least direct gap lies at the zone-boundary point k = (1, 0, 0). Here k is in the reciprocal axes of the conventional cell.", "In our tests on compounds of Rh, Ir, Pd, Pt or Au with oxygen or a halogen, so narrow a gap in r²SCAN was typically 45 to 65% narrower than HSE06's, which may itself be too wide."]}, "run_times": {"relaxation_and_ground_state": ["The learned potential PET-MAD, first guess at the structure, which DFT may not use (12 atoms): 14 s on 4 vCPUs (AMD EPYC).", "r²SCAN single point, 2 runs (12 atoms): 15 s (60 k-points, spin-polarised) and 21 s (200 k-points) on 4 vCPUs (AMD EPYC).", "r²SCAN single point (12 atoms, 288 k-points): 12 s on 16 vCPUs (AMD EPYC).", "r²SCAN relaxation (12 atoms, 108 k-points, 6 steps): 9 s on 16 vCPUs (AMD EPYC).", "r²SCAN single point with band energies (12 atoms, 120 k-points, bands at 181 k-points): 12 s on 16 vCPUs (AMD EPYC).", "r²SCAN single point with band energies (12 atoms, 120 k-points, bands at 21 k-points): 15 s on 4 vCPUs (AMD EPYC).", "Together these used 13 vCPU-minutes."]}}